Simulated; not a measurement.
{"film": "amorphous In–Zn oxide (In:Zn = 5:1)", "defect": "one added H", "method": "Plane-wave PAW DFT in VASP 6.6.1, with the potentials In_d, Ga_d_GW, Zn, O and H, at 450 eV, in a periodic amorphous cell of about 72 metal atoms, made self-consistent at the one k-point (¼, ¼, ¼). Each run begins with a rough one in PBEsol, which in a charged cell gives a BRMIX warning, as it starts from neutral atoms. Every run is a single point at a structure that r²SCAN relaxed in our DFT code, in a cell that a learned potential had quenched. A defect's structure is a minimum from a search about one site. It needn't be the lowest there, nor its charge the stable one. The cell has one defect for about 100 O, and a uniform background cancels any charge. Its O are matched to the perfect film's by the least movement, which also names any vacant site, and a distance from the defect is from the nearest of that site and its H. r²SCAN and LAK are meta-GGAs, and HSE06 is a screened hybrid. A quadrupole coupling, as NMR sees it, is C_Q = eQV_zz/h, where V_zz is the largest principal value in size of the electric field gradient at the nucleus, with the atoms at rest and no spin. η is that tensor's asymmetry, from 0 to 1, and near 1 the sign of C_Q means little. Q is 2.85783 for ²H, −25.58 for ¹⁷O, 772 for ¹¹⁵In, 107 for ⁷¹Ga and 122 for ⁶⁷Zn, in mb (Pyykkö, Mol. Phys. 116, 1328, 2018), the last good to 8%. The cores are frozen, so their polarisation is left out. The atoms described are any H, any hydroxyl's O, the nearest metal to any H on metal and, where electrons are trapped, the nearby metal or pair of metals whose spheres gain most s electrons in r²SCAN. Beside an H, those must also match the metals that hold the electrons in our DFT code. If that leaves no O or no metal, the most changed one is added, which is that within 4 Å whose 1s level the defect moves most, up or down. In, Ga and Zn count as bonded to O within 2.65, 2.35 and 2.5 Å, and to H within 2.45, 2.2 and 2.25, and H to O within 1.3.", "film's_making": "The film is modelled by 7 cubic, periodic and stoichiometric cells of 174 atoms, with no surface and no hydrogen of their own. A learned potential cooled each from a melt, at 30 K/ps from 1,900 to 700 K, at no pressure. Most compositions were cooled more slowly, but those like this one then tend to crystallise. 1 more of this film's cells was dropped for beginning to crystallise. r²SCAN relaxed the cells to zero pressure, though a cube keeps a shear stress of about 1 GPa, and aged them: it put a vacancy (neutral, and +2) or a proton at each O, or a hydride beside each metal atom, relaxed, undid that and relaxed again, and kept any form that was over 0.04 eV lower with no O–O or metal–metal bond. A wider search can still find lower ones. A sputtered or ALD film isn't made so, and its structure may differ.", "known_errors": "Against PySCF's r²SCAN with all electrons in 11 small molecules, the gradients at In, Ga and Zn were on average 10 to 12% too small with the usual potentials, and 2 to 4% with semicore ones, which free the next s and p shells. With either they were about 4% too small at O, and 3% too large at H. In four cells of amorphous InGaZnO₄, semicore potentials raised In's by 10%, Ga's by 9% and Zn's by 4%. No value here is corrected for that. In five defects' cells with the usual potentials, a cutoff of 600 eV or four k-points moved an element's in r²SCAN by under 1% on average. No larger cell was tried, and no second code has repeated a film.", "lab_check": "Against seven measured couplings of Zn, Ga and O in crystalline oxides and hydroxides, r²SCAN's median miss was 20%, which misses our bar of 15%, LAK's 20% and HSE06's 18%. r²SCAN's were 20 to 26% too small at three Ga, 43% at the one Zn, and up to 17% too large at three O. With semicore potentials, which we tried afterwards, its median miss was 18%. We found none at In or H, or in a film.", "series": "Quadrupole couplings: added H atoms in amorphous In–Zn oxide (In:Zn = 5:1)", "cell": {"name": "cell 4, site 96", "atoms_with_no_defect": "In60 Zn12 O102", "side_Å": 13.25, "film's_density_g/cm³": 6.63}, "charge": "−1", "hydrogen_is": "H on metal", "atoms_within_4_Å_of_the_defect_or_described_below,_by_their_numbers_in_this_cell,_xyz_in_Å": "H 174: 0.00 0.00 0.00; In 39: -1.63 0.43 0.52; In 38: 1.27 -1.46 0.10; In 31: 0.86 1.90 -0.48; O 96: 1.66 -0.11 -1.48; O 125: -0.29 1.86 1.60; O 154: -0.55 -2.42 -0.18; O 133: -1.21 1.91 -1.10; O 109: 1.47 -0.71 2.13; O 172: -1.46 -1.22 2.24; O 145: -2.69 -0.43 -1.30; Zn 71: -1.56 0.59 -2.58; O 110: 2.50 1.67 0.85; In 9: 1.39 1.35 2.78; In 30: -1.98 -2.39 -1.82; O 120: -0.91 -1.28 -3.29; In 50: 1.13 -0.66 -3.49; O 132: 2.19 2.42 -2.02; O 169: -3.47 0.91 1.36; In 53: -1.82 -3.14 1.33; In 55: 0.36 -1.77 3.48; O 147: 2.45 -3.09 0.51", "about_this_form": ["This form is a minimum in r²SCAN, but not in HSE06. Relaxing it in HSE06 in our DFT code led to another structure, with a move of 0.5 Å. All values here, HSE06's included, are at r²SCAN's structure.", "This form came from a search for H on metal, which usually isn't the lowest at this charge: in r²SCAN a hydroxyl beside a metal–metal bond is often lower."], "nuclei": [{"nucleus": "²H of atom 174", "is": "an H on metal", "neighbours_(and_how_many_O_each_metal_has)": "In at 1.76 Å (5 O), In at 1.94 Å (4 O), In at 2.14 Å (6 O); nearest O at 2.22 and 2.47 Å", "C_Q_MHz": {"r²SCAN": 0.067, "LAK": 0.07, "HSE06": 0.069}, "η": {"r²SCAN": 0.56, "LAK": 0.56, "HSE06": 0.56}}, {"nucleus": "¹⁷O of atom 154", "is": "the most changed O within 4 Å", "neighbours_(and_how_many_O_each_metal_has)": "In at 2.08 Å (4 O), In at 2.10 Å (5 O), In at 2.17 Å (6 O)", "from_the_defect_Å": 2.49, "in_the_perfect_film": "In at 2.17 Å (4 O), In at 2.23 Å (6 O), In at 2.28 Å (5 O), In at 2.29 Å (6 O)", "moved_from_there_Å": 0.7, "in_the_perfect_film_in_r²SCAN": {"C_Q_MHz": 2.66, "η": 0.25}, "C_Q_MHz": {"r²SCAN": 5.43, "LAK": 5.04, "HSE06": 5.68}, "η": {"r²SCAN": 0.37, "LAK": 0.35, "HSE06": 0.39}}, {"nucleus": "¹¹⁵In of atom 39", "is": "the nearest metal to an H on metal", "neighbours": "O at 2.08, 2.23, 2.24, 2.28 and 2.38 Å; H at 1.76 Å; nearest metal In at 3.06 Å", "from_the_defect_Å": 1.76, "in_the_perfect_film": "O at 2.14, 2.19, 2.20, 2.23, 2.26 and 2.46 Å; nearest metal Zn at 3.13 Å", "moved_from_there_Å": 0.24, "in_the_perfect_film_in_r²SCAN": {"C_Q_MHz": -62, "η": 0.64}, "C_Q_MHz": {"r²SCAN": -329, "LAK": -332, "HSE06": -344}, "η": {"r²SCAN": 0.27, "LAK": 0.27, "HSE06": 0.28}}], "other_atoms_within_4_Å": {"columns": "the atom (and its neighbours), its distance from the defect in Å, C_Q in MHz in the perfect film in r²SCAN, the same here in r²SCAN, LAK and HSE06, and η here in r²SCAN", "rows": ["In 38 (4 O and 1 H, was 4 O) 1.94 -311 -188 -185 -196 0.72", "In 31 (6 O and 1 H, was 6 O) 2.14 -139 170 168 178 0.89", "O 96 (In4) 2.22 -2.84 -2.39 -2.24 -2.53 0.26", "O 125 (In4) 2.47 -3.35 -2.23 -2.07 -2.37 0.45", "O 133 (In3Zn) 2.52 2.45 1.68 1.58 1.77 0.34", "O 109 (In3) 2.68 4.87 5.24 4.90 5.49 0.58", "O 172 (In4) 2.94 3.41 2.52 2.47 -2.62 0.96", "O 145 (In2Zn2) 3.02 -1.77 -1.94 -1.91 -1.95 0.40", "Zn 71 (4 O, was 5 O) 3.07 28.0 43.2 44.0 43.2 0.42", "O 110 (In4) 3.13 2.31 2.44 2.29 2.54 0.60", "In 9 (6 O) 3.39 165 177 177 185 0.75", "In 30 (6 O) 3.60 169 88 86 92 0.68", "O 120 (In3Zn) 3.65 2.99 3.25 3.05 3.46 0.15", "In 50 (6 O) 3.73 -182 161 160 171 0.94", "O 132 (In4) 3.84 2.81 3.32 3.17 3.45 0.15", "O 169 (In3Zn) 3.84 -2.13 -1.89 -1.75 -2.05 0.91", "In 53 (5 O) 3.87 306 315 312 331 0.23", "In 55 (5 O) 3.92 -235 -285 -283 -304 0.21", "O 147 (In2Zn) 3.97 4.91 5.15 4.76 5.39 0.57"]}, "run_times": ["r²SCAN ground state, with core levels and field gradients, in VASP, 2 runs (174 to 175 atoms): 573 to 667 s each on 16 vCPUs (Intel Xeon).", "LAK ground state, with core levels and field gradients, in VASP (175 atoms): 567 s on 16 vCPUs (Intel Xeon).", "HSE06 ground state, with core levels and field gradients, in VASP (175 atoms): 2,951 s on 16 vCPUs (AMD EPYC)."]}